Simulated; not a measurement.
{"formula": "Pd5InSn", "space_group": "P4/mmm", "property": "optical response and colour of a metal", "method": {"name": "r²SCAN", "program": "dft", "known_error": "In our tests on 21 metals, its reflectance near 633 nm missed the measured one by 4 percentage points in the median, but by 19 to 28 in copper, TiN and AuAl₂, and in an earlier test by 38 in VN."}, "notes": ["The spectrum is that of independent particles, without local fields or spin–orbit coupling. The free electrons' damping isn't calculated, but taken as 0.1 eV. The transitions between bands are smeared by 0.1 eV, and their lifetimes, which would smooth peaks and dips, are left out.", "A reflectance is a flat surface's at normal incidence, and the colour is that of its mirror reflection in daylight. They and ε are means over polarisations. The film is free-standing and has that mean ε, and the sunlight is AM1.5G. The sphere is far smaller than the wavelength, and a value for a range is a mean over photon energy.", "The lowest plasmon is taken as the first energy at which ε₁ rises through zero with an ε₂ under 2, or under 5 if that zero is sharp."], "structure": {"cell": {"a": 4.065, "c": 7.327}, "sites": [["Pd", "1a", 0, 0, 0], ["Pd", "4i", 0, 0.5, 0.2664], ["In", "1c", 0.5, 0.5, 0], ["Sn", "1b", 0, 0, 0.5]], "relaxed_in": "r²SCAN", "starting_structure": "a calculated one from the Alexandria database"}, "values": {"unscreened_plasma_energy_of_free_electrons_eV": 5.25, "least_unscreened_plasma_energy_over_polarisations_eV": 5.1, "polarisation_of_plasmon_and_onset": "none, as they are those of the mean ε", "lowest_plasmon_eV": null, "interband_onset_eV": null, "reflectance_percent": {"450 nm": 58, "550 nm": 65, "633 nm": 69, "650 nm": 69}, "permittivity_at_633_nm": {"ε1": -13, "ε2": 21}, "interband_ε2": {"0.5 eV": 17, "0.75 eV": 19, "1 eV": 42, "1.25 eV": 35, "1.5 eV": 35, "2 eV": 20, "3 eV": 9.0, "5 eV": 4.9}, "plasmonic_quality_−ε1/ε2_at_633_nm": 0.62, "colour_CIELAB": {"L*": 85, "a*": 0, "b*": 6, "C*": 6}, "sunlight_absorbed_by_an_opaque_piece_percent": 35, "daylight_through_a_10_nm_film_percent": 25, "width_of_hyperbolic_range_eV": 0.0, "absorption_of_a_small_sphere_in_water_um2_per_um3": {"400 to 700 nm": 19, "700 to 1350 nm": 3.8}, "mean_interband_ε2_from_800_to_2500_nm": 31}, "ground_state": {"method": "r²SCAN", "program": "dft", "energy_above_hull_meV_per_atom": 43, "magnetic_order": "none"}, "notes_on_the_results": {"notes": ["The free electrons' plasma energy is 5.25 eV (5.1 across c and 5.5 along c). The mean ε₁ first rises through zero at 0.81 eV, but with an ε₂ of 28 that is too damped to count as a plasmon. The mean ε has no plasmon up to 24 eV.", "Up to 8 eV, the mean ε₂ of the transitions between bands has a local peak of 46 at 1.1 eV. It is already over 1 at 0.3 eV, the lowest energy that is looked at, so no onset is given.", "The absorption of a small sphere of it in water has no strong, clear peak between 0.5 and 5 eV, but rises to 85 μm² per μm³ by 5 eV. The sphere's plasmon needs ε₁ near −3.5 and a small ε₂.", "From 6.91 eV to 7.67 eV, ε₁ is negative for one polarisation and positive for another, and that is the widest of several such stretches. But to count as hyperbolic it has to be larger in size than ε₂ in both, and no such range is 0.05 eV wide. Within that stretch it comes nearest at 7.32 eV, where ε is 0.29 + 3.1i across c and −0.32 + 3.2i along c."]}, "run_times": {"this_property": ["r²SCAN single point with independent-particle optics (7 atoms, 486 k-points, 122 bands, k·p interpolation between the k-points): 2.0 min on 4 vCPUs (Intel Xeon)."]}}